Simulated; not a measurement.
{"formula": "Sr2Ni2GeN", "space_group": "Immm", "property": "magnetic ground state among collinear orders", "method": {"name": "r²SCAN", "program": "dft", "known_error": "On metals of V to Ni other than oxides and halides in our tests, it told rightly whether a magnet has a net moment or is an antiferromagnet in 82 of 96, made strong magnets' net moments 14% too large on average, and gave moments to 13 of 22 that have no magnetic order. Its competing phases and elements may have used any of our builds. Put on one zero, their energies agreed within 0.13 meV per atom in nine of ten, but about one magnetic run in fifty ended in another state."}, "notes": ["The moments are spins alone, and a site's is that within a sphere whose radius is about 0.4 of its atom's shortest bond.", "Moments that are too large can reverse the polarisation's sign, as they do in iron.", "In our tests r²SCAN made most magnetic metals' net moments too large, a few by over half. A weak moment can be several times too large, and even a large one may not be real."], "caution": "Some of these results are doubtful; see the notes after them.", "values": {"magnetic_order": "ferromagnetic", "kind_of_order_is_decided_in_this_method": false, "net_moment_μB_per_formula_unit": 1.12, "magnetisation_T": 0.11, "site_moments_μB": {"Ni": 0.36, "Ge": 0.04, "N": 0.21}, "spin_polarisation_at_fermi_level_percent": -48, "list_of_orders": [{"order": "parallel spins", "energy_meV_per_magnetic_atom": 0}, {"order": "spins opposed in none of the Ni–Ni pairs at 2.53 Å, none at 4.01 Å and all at 5.11 Å", "energy_meV_per_magnetic_atom": 3.2}, {"order": "spins opposed in none of the Ni–Ni pairs at 2.53 Å, half at 4.01 Å and 1/4 at 5.11 Å (0.2 μB on Ni)", "energy_meV_per_magnetic_atom": 13.0}, {"order": "spins opposed in all of the Ni–Ni pairs at 2.53 Å, none at 4.01 Å and half at 5.11 Å (0.2 μB on Ni)", "energy_meV_per_magnetic_atom": 13.3}]}, "structure": {"cell": {"a": 4.017, "b": 6.123, "c": 9.337}, "sites": [["Sr", "4i", 0, 0, 0.316], ["Ni", "4g", 0, 0.2064, 0], ["Ge", "2b", 0, 0.5, 0.5], ["N", "2d", 0.5, 0, 0.5]], "relaxed_in": "r²SCAN", "starting_structure": "a calculated one, made by putting other elements into a structure from the Materials Project or the Crystallography Open Database and relaxing it with the learned potential PET-OMat"}, "ground_state": {"method": "r²SCAN", "program": "dft", "energy_above_hull_meV_per_atom": 6}, "notes_on_the_results": {"notes": ["By their coarse meshes of k-points, the list's energies can be several meV off.", "The polarisation is averaged over about 0.1 eV, and is negative since it favours the minority spin.", "The magnetic order is undecided, since the lowest states are too close to rank with confidence. One of them has opposed spins and no net moment, and the values are for another. The pairs that N bridges at over 140° are Ni–N–Ni at 3.60 Å (180°). DFT often gives a metal weak moments that the real one lacks, so this one's may not be real.", "This is the lowest state found from 12 collinear starts. The list's distances and energies, per Ni, are from rougher runs with fewer k-points, on the structure relaxed from parallel spins. With the full k-points, and relaxed only where that promised a gain, the best other state lies 2.0 meV per Ni higher. The list leaves out the state without moments, which lies at +19.4."]}}